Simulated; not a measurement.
{"formula": "W6Fe7", "space_group": "R-3m", "property": "orbital make-up of the electronic states", "method": {"name": "r²SCAN, with Löwdin's projections of the states", "program": "our DFT code", "known_error": "In our tests on 61 crystals, our DFT code and VASP agreed within 0.05 eV on a centre and 1 point on a share nine times in ten, but another choice of orbitals often changes a share by 10 to 60% of itself, and typically moves a centre by 0.1 eV, or by 0.3 for an early metal's d and 0.7 for a metal's p."}, "notes": ["Our DFT code projects the states on free atoms' orbitals, made orthogonal by Löwdin's method, and our own script averages over energy, so counts and shares are approximate.", "A shell's centre is the mean energy of the middle 80% of its filled states, over all its element's atoms, and its marks are the means around their 10% and 90% points. Its count includes its share of the bonds, so a formally empty shell has one too.", "Energies are from the Fermi level, and states are counted down to −12 eV, or −17 for W 5d. A shell may have gaps between its marks, so its centre is a mean and needn't be a level. Weight in a distant band can pull a mark far out, and the centre too.", "Densities of states are of both spins, and are converged to about 5%, except beside narrow peaks and in dips. Those at the Fermi level are averaged over about 0.1 eV, so beside a steep edge they take in its tail.", "The rest of the states lies in shells that aren't named, such as most elements' outer s, or in no orbital, as between the atoms. Most metals' empty p shells aren't projected on, so their neighbours' counts and shares take in part of that weight.", "These states are calculated without spin–orbit coupling, which would split W 5d.", "The remaining notes are on the crystal's structure and ground state.", "r²SCAN puts the magnetic metals Cr, Fe and Co too low in energy beside many of their compounds, so one that has been made can seem unstable, most of all where that element is among its competing phases.", "r²SCAN can give a metal moments that are too large, or that the real one lacks, and can choose the wrong order."], "structure": {"cell": {"a": 4.777, "c": 26.122}, "sites": [["W", "6c", 0, 0, 0.1679], ["W", "6c", 0, 0, 0.3487], ["W", "6c", 0, 0, 0.4521], ["Fe", "3a", 0, 0, 0], ["Fe", "18h", 0.1656, 0.8344, 0.7429]], "relaxed_in": "r²SCAN", "starting_structure": "a calculated one from the Materials Project"}, "values": {"filled_shells": {"W 5d": {"electrons_per_atom": 5.0, "centre_eV": -2.87, "lower_mark_eV": -5.3, "upper_mark_eV": -0.7}, "Fe 3d": {"electrons_per_atom": 6.7, "centre_eV": -2.75, "lower_mark_eV": -4.9, "upper_mark_eV": -0.9}}, "states_at_the_fermi_level_per_eV_per_atom": 0.9, "mean_states_per_eV_per_atom_in_ranges_from_the_fermi_level": {"−1.5 to 0 eV": 0.91, "−0.3 to 0 eV": 0.9, "0 to 0.3 eV": 0.87, "0 to 1.5 eV": 0.86}, "shares_at_the_fermi_level_percent": {"Fe 3d": 48, "W 5d": 44, "the rest": 7}, "states_at_the_fermi_level_per_eV_per_atom_of_its_element": {"W 5d": 0.87, "Fe 3d": 0.8}}, "ground_state": {"method": "r²SCAN", "program": "our DFT code", "energy_above_hull_meV_per_atom": 129, "magnetic_order": "antiferromagnetic"}, "notes_on_the_results": {"notes": ["Within 1.5 eV of the Fermi level the density of states, per eV and atom and averaged over about 0.1 eV, is highest (1.46) at the lower end of that range. Within 1.5 eV of the Fermi level it is lowest (0.64) at −0.55 eV."]}, "run_times": {"this_property": ["Our DFT code, r²SCAN single point with density of states (26 atoms, 9×9×9 k-mesh, 16×16×16 k-mesh for the density of states, spin-polarised): 8.2 min on 16 vCPUs (AMD EPYC)."]}}